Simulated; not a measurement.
{"formula": "Ag2Au7Ga2", "space_group": "Immm", "property": "electric field gradients and quadrupole couplings", "method": {"name": "r²SCAN", "program": "dft", "known_error": "These runs use's own PAW data, which differ from the ground state's."}, "notes": ["The gradients are for atoms at rest. Vzz is the tensor's principal value of largest size. A coupling is the size of eQVzz/h, for the isotope's tabulated quadrupole moment Q (Stone, IAEA, INDC(NDS)-0833, 2021). A site's number counts its element's sites in the structure's order.", "Spin–orbit coupling is left out, which can move the gradients at and beside Au. In our tests it moved some heavy elements' by next to nothing, and Bi's in Bi₂Se₃ by over half."], "caution": "Some of these results are doubtful; see the notes after them.", "structure": {"cell": {"a": 3.566, "b": 8.768, "c": 12.442}, "sites": [["Ag", "4i", 0, 0, 0.1953], ["Au", "2b", 0, 0.5, 0.5], ["Au", "4j", 0.5, 0, 0.3838], ["Au", "8l", 0, 0.2519, 0.3422], ["Ga", "4g", 0, 0.2444, 0]], "relaxed_in": "r²SCAN", "starting_structure": "a calculated one from the Alexandria database"}, "values": {"sites": {"Ag": {"Vzz_1e21_V_per_m2": -2.28, "asymmetry": 0.1}, "Au1": {"Vzz_1e21_V_per_m2": 15.6, "asymmetry": 0.18, "Vzz_axis": "along a", "isotope": "197Au", "quadrupole_coupling_size_MHz": 207, "highest_NQR_line_MHz": 104}, "Au2": {"Vzz_1e21_V_per_m2": -4.49, "asymmetry": 0.3, "Vzz_axis": "along b", "isotope": "197Au", "quadrupole_coupling_size_MHz": 59.4, "highest_NQR_line_MHz": 30.1}, "Au3": {"Vzz_1e21_V_per_m2": -7.75, "asymmetry": 0.1, "Vzz_axis": "along its bonds to Ag and Au", "isotope": "197Au", "quadrupole_coupling_size_MHz": 103, "highest_NQR_line_MHz": 51.3}, "Ga": {"Vzz_1e21_V_per_m2": -1.89, "asymmetry": 0.68, "isotope": "69Ga", "quadrupole_coupling_size_MHz": 7.82, "highest_NQR_line_MHz": 4.2}}}, "ground_state": {"method": "r²SCAN", "program": "dft", "energy_above_hull_meV_per_atom": 21, "magnetic_order": "none"}, "notes_on_the_results": {"notes": ["At Au2, a coarser mesh of k-points changes the gradient by 6%.", "By Löwdin's projections in the DFT code, Au1's d orbitals hold 9.69 electrons, and dxy + dx²−y² − (dxz + dyz)/2 − dz² is +0.01, with z along the axis of Vzz; Au2's d orbitals hold 9.73 electrons, and dxy + dx²−y² − (dxz + dyz)/2 − dz² is +0.08, with z along the axis of Vzz; Au3's d orbitals hold 9.71 electrons, and dxy + dx²−y² − (dxz + dyz)/2 − dz² is −0.02, with z along the axis of Vzz. These counts move charge from anions to cations, so they compare only between sites with like neighbours, and to about 0.03 electron. A positive imbalance makes Vzz more positive, but uneven p orbitals, which aren't counted, often outweigh it.", "The gradient at Au1, Au2 and Au3 is less sure than the known error says. Those of linear gold(I) were 11 to 38% too small, and those of square-planar gold(III) up to 1.9 mm/s off, most of all where the measured one is near zero.", "At Ag and Ga, a coarser mesh of k-points may change the gradient by up to a quarter, or by 0.04 × 10²¹ V/m² where it is small."]}, "run_times": {"this_property": ["r²SCAN single point with electric field gradients (11 atoms, 1,080 k-points): 2.0 min on 4 vCPUs (Intel Xeon).", "r²SCAN single point with electric field gradients on a coarser k-mesh as a check (11 atoms, 432 k-points): 60 s on 4 vCPUs (Intel Xeon).", "r²SCAN single point (11 atoms, 432 k-points): 49 s on 4 vCPUs (AMD EPYC).", "Together these used 15 vCPU-minutes."]}}